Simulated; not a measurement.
{"material": "amorphous SiO₂/largely crystalline HfO₂ with an oxide layer of 75% Ge and 25% Y", "family": "dipole layers between amorphous silica and largely crystalline hafnia", "design": {"dopant": "Ge", "codopant": "Y", "share": 25}, "added_cations_1e14_per_cm2": {"Ge": 5.44, "Y": 1.81}, "method": "Learned potentials made this structure. NEP89 quenched the two films, and PET-MAD relaxed them, and then, with every mass set to 25 u, melted the middle of the stack at 5000 K, held it at 3200 K for 4.5 ps, cooled it to 1400 K in 9 ps and then to 100 K, and relaxed it. r²SCAN at 500 eV (PAW, Γ point, dipole correction) then relaxed it for up to 12 steps, towards 0.12 eV/Å. Atoms tagged 0 stayed where the potentials put them, and those tagged 2 moved as one body. The undoped stacks' and crystalline oxides' values were calculated beforehand in the DFT code, with the same PAW files. A threshold shift is the vacuum step of a blank, which is the same stack with a layer of HfO₂, less this stack's.", "check_against_measurements": "This method missed its check: for six elements, differences between mean shifts were 0.32 V off, where 0.25 was allowed and predicting no change gives 0.44. That supports a large change's direction, and not its size. The other quantities are unchecked. No measured shift was compared for Ge. Measured with Y alone, in other stacks: −0.14 V for 0.1 nm of its oxide, and −0.22 V for 0.7 nm (Zheng et al., IEEE Transactions on Electron Devices, 2022).", "limits": "There is no silicon channel, gate metal or fixed charge, and the layer was put at the interface by hand. The potentials have no explicit long-range electrostatics. PET-MAD's energies favour large dipoles more than r²SCAN's do, so it probably exaggerates differences between layers. The slab's free faces can set its gap. The melt's height is fixed by an assumed volume for each oxide, which the added thickness mostly repeats.", "note": "This is one small glass. Its step scatters from glass to glass by 0.6 to 1.2 V, depending on the layer, so only the mean of many is a prediction. A state's shares are as the DFT code divides it among the atoms, and another division would give other shares.", "zero_of_the_shifts": "The blank only adds HfO₂ to HfO₂, which should shift nothing, yet its vacuum step lies 0.26 ± 0.05 V from that of the stack with no layer, for an unknown cause. So the zero of these shifts is unsure by about that much, and those from the blank were mostly more negative than the measured ones. This layer's mean shift is negative from the blank and positive from the stack with no layer, so the calculation doesn't show which way it moves a threshold.", "threshold_shift_of_all_cells_V": {"mean": -0.084, "standard_error": 0.071, "cells": 126, "mean_from_the_stack_with_no_layer": 0.177}, "r2SCAN": {"vacuum_step_hafnia_less_silica_eV": -0.94, "slab_gap_eV": 3.684, "highest_filled_state_shares": {"O": 0.96, "Si": 0.0, "Hf": 0.04, "Ge": 0.0, "Y": 0.0}, "lowest_empty_state_shares": {"O": 0.58, "Si": 0.09, "Hf": 0.0, "Ge": 0.32, "Y": 0.01}, "threshold_shift_V": -0.067, "largest_force_left_eV_per_angstrom": 0.106, "dopants": {"Ge": {"effective_coordination_number": 4.11, "oxygen_bond_angstrom": 1.771, "share_of_its_oxygens_on_Si": 0.52, "share_of_its_oxygens_on_Hf": 0.3}, "Y": {"effective_coordination_number": 6.18, "oxygen_bond_angstrom": 2.304, "share_of_its_oxygens_on_Si": 0.17, "share_of_its_oxygens_on_Hf": 0.67}}, "Si_O_Si_bridges": 40, "oxygens_on_one_Si": 16, "O_O_bonds": 0}, "structure_from_the_learned_potentials": {"cell_angstrom": [10.5, 10.5, 29.0], "elements": "O Si O Si O O O O O O Si O Si O O O O Si O Si O O O Si O O Si O O O O Si Si Si O O Si O Si O O O O O O O Si Si Si O Si O Si Si O Si O O O O Si O Si Si O O O O O O Si O O Hf O O Hf Hf Hf Hf O Hf O O Hf O Hf Hf Hf Hf O Hf O O O Hf O O Hf Hf O O O O O O O O O O O Hf Hf O O O O O Hf O Hf Hf O Hf Hf O O O Hf O O O O O O O Hf O O O O O O O O O O O O Ge O O Ge O O Ge Ge O O O O Ge Y O Ge O Y", "tags": "01110011101001001010010001100110000011100011000111010000011110111111101121121222211212222111122112211222212212121121222121121112222112111112121111111111111111111111111", "positions_angstrom": [[3.092, 1.121, 7.526], [2.058, 6.733, 10.995], [5.351, 5.63, 9.661], [6.526, 9.122, 11.144], [2.183, 6.984, 5.734], [3.866, 6.94, 7.775], [1.739, 2.068, 9.712], [3.197, 6.44, 12.132], [5.392, 2.062, 13.39], [9.058, 6.115, 8.444], [1.208, 9.666, 10.7], [5.565, 9.463, 7.367], [1.804, 0.98, 8.491], [10.362, 4.306, 9.182], [3.583, 2.873, 5.712], [0.832, 9.074, 6.373], [8.995, 2.637, 10.601], [8.568, 6.41, 6.933], [1.712, 10.016, 9.208], [7.041, 9.083, 7.929], [3.903, 4.361, 8.008], [3.183, 0.572, 13.873], [1.005, 6.893, 8.046], [4.42, 4.039, 6.494], [9.868, 6.897, 6.044], [5.328, 8.17, 11.774], [6.223, 4.777, 10.733], [9.535, 0.22, 5.365], [8.294, 2.97, 7.994], [0.558, 2.496, 12.232], [3.176, 2.419, 11.934], [8.001, 0.454, 5.898], [0.483, 0.132, 6.1], [3.167, 1.306, 5.92], [6.786, 10.088, 5.16], [8.024, 4.979, 6.31], [4.761, 6.787, 12.563], [10.267, 8.574, 13.205], [10.379, 8.426, 14.818], [7.524, 7.674, 7.175], [7.779, 2.079, 5.719], [0.487, 0.898, 7.546], [6.822, 8.936, 9.541], [9.092, 9.117, 15.551], [7.997, 10.326, 7.427], [5.934, 3.531, 6.701], [3.774, 6.914, 6.13], [8.823, 3.718, 9.383], [3.72, 2.035, 13.416], [1.991, 8.323, 11.058], [7.532, 3.424, 6.643], [8.674, 0.125, 13.296], [3.947, 5.738, 8.882], [5.308, 9.598, 5.77], [4.627, 8.132, 5.419], [0.841, 7.464, 6.522], [4.285, 0.281, 5.353], [7.749, 4.755, 10.142], [5.895, 3.159, 10.882], [1.765, 0.304, 11.674], [1.766, 1.88, 11.342], [4.343, 5.45, 5.666], [0.072, 5.946, 9.071], [9.226, 9.415, 12.31], [0.471, 6.375, 10.614], [7.88, 8.625, 11.888], [3.3, 3.169, 14.446], [2.676, 5.818, 9.811], [10.076, 9.702, 10.938], [1.712, 0.873, 5.288], [5.366, 9.324, 16.218], [1.24, 9.176, 15.361], [3.779, 3.082, 21.834], [6.725, 8.162, 18.547], [2.986, 4.9, 20.121], [8.98, 8.329, 23.788], [1.405, 8.376, 18.478], [10.277, 3.078, 23.416], [2.365, 8.33, 22.316], [5.029, 3.078, 23.418], [6.5, 10.078, 22.026], [3.692, 3.201, 16.356], [5.078, 1.271, 19.658], [9.029, 6.577, 21.83], [9.26, 10.049, 19.679], [8.98, 1.331, 23.788], [10.276, 6.577, 23.416], [10.278, 10.077, 23.417], [7.614, 1.328, 22.313], [0.983, 4.641, 17.66], [2.582, 8.273, 20.191], [3.899, 3.007, 19.78], [6.39, 9.894, 15.101], [9.029, 10.077, 21.831], [3.731, 8.331, 23.792], [4.267, 6.39, 16.098], [10.432, 8.297, 19.923], [3.73, 4.835, 23.792], [2.364, 4.831, 22.317], [3.912, 6.687, 19.689], [0.092, 4.368, 15.956], [0.921, 4.828, 23.838], [3.73, 1.331, 23.791], [8.98, 4.83, 23.789], [1.252, 6.58, 22.027], [7.997, 6.427, 18.235], [9.03, 3.078, 21.83], [6.173, 8.327, 23.836], [10.416, 1.257, 19.962], [6.502, 3.078, 22.028], [0.088, 2.786, 18.029], [5.028, 10.077, 23.417], [1.348, 1.214, 18.439], [7.919, 8.229, 20.21], [6.172, 1.328, 23.839], [5.219, 4.69, 16.088], [1.251, 3.078, 22.029], [1.251, 10.08, 22.028], [7.615, 4.828, 22.313], [7.909, 1.382, 20.068], [2.364, 1.329, 22.317], [9.428, 6.517, 19.689], [0.438, 6.604, 18.064], [7.614, 8.329, 22.313], [4.053, 10.096, 19.681], [3.181, 7.231, 17.884], [7.877, 3.495, 18.02], [3.779, 10.079, 21.833], [5.028, 6.577, 23.416], [6.5, 6.578, 22.026], [3.78, 6.581, 21.832], [7.848, 4.819, 20.224], [7.882, 9.85, 18.229], [0.922, 8.328, 23.84], [0.191, 10.024, 18.109], [2.583, 1.318, 20.17], [9.282, 2.991, 19.628], [5.498, 3.707, 18.914], [10.41, 4.732, 19.646], [0.922, 1.327, 23.84], [2.681, 10.034, 18.273], [6.172, 4.827, 23.838], [5.188, 8.414, 19.86], [3.838, 9.235, 15.705], [7.973, 5.033, 15.113], [2.635, 3.035, 18.169], [7.852, 2.652, 12.941], [9.811, 4.678, 13.082], [5.785, 7.773, 16.598], [6.88, 4.866, 18.697], [2.713, 5.068, 16.55], [4.631, 6.831, 14.173], [2.549, 10.391, 15.363], [2.242, 1.282, 16.367], [5.827, 5.571, 12.119], [9.639, 5.245, 14.808], [6.473, 1.924, 11.987], [5.634, 6.191, 18.744], [5.336, 2.124, 16.477], [8.018, 1.445, 15.84], [6.34, 0.268, 11.401], [9.457, 3.186, 12.243], [6.837, 3.25, 15.18], [10.387, 6.838, 15.057], [8.081, 10.442, 14.999], [5.419, 9.955, 17.729], [6.689, 1.389, 18.109]]}, "structure_after_r2SCAN": {"cell_angstrom": [10.5, 10.5, 29.0], "elements": "O Si O Si O O O O O O Si O Si O O O O Si O Si O O O Si O O Si O O O O Si Si Si O O Si O Si O O O O O O O Si Si Si O Si O Si Si O Si O O O O Si O Si Si O O O O O O Si O O Hf O O Hf Hf Hf Hf O Hf O O Hf O Hf Hf Hf Hf O Hf O O O Hf O O Hf Hf O O O O O O O O O O O Hf Hf O O O O O Hf O Hf Hf O Hf Hf O O O Hf O O O O O O O Hf O O O O O O O O O O O O Ge O O Ge O O Ge Ge O O O O Ge Y O Ge O Y", "tags": "01110011101001001010010001100110000011100011000111010000011110111111101121121222211212222111122112211222212212121121222121121112222112111112121111111111111111111111111", "positions_angstrom": [[3.092, 1.121, 7.526], [2.115, 6.657, 10.986], [5.379, 5.561, 9.623], [6.66, 8.981, 11.133], [2.183, 6.984, 5.734], [3.866, 6.94, 7.775], [1.747, 2.027, 9.722], [3.266, 6.368, 12.117], [5.629, 1.957, 13.274], [9.058, 6.115, 8.444], [1.339, 9.539, 10.571], [5.565, 9.463, 7.367], [1.804, 0.98, 8.491], [10.418, 4.32, 9.125], [3.583, 2.873, 5.712], [0.832, 9.074, 6.373], [9.163, 2.577, 10.506], [8.568, 6.41, 6.933], [1.828, 9.985, 9.113], [7.041, 9.083, 7.929], [3.903, 4.361, 8.008], [3.605, 0.244, 13.604], [1.005, 6.893, 8.046], [4.42, 4.039, 6.494], [9.868, 6.897, 6.044], [5.46, 8.029, 11.754], [6.284, 4.668, 10.652], [9.535, 0.22, 5.365], [8.294, 2.97, 7.994], [0.742, 2.386, 12.247], [3.374, 2.178, 11.8], [8.001, 0.454, 5.898], [0.483, 0.132, 6.1], [3.167, 1.306, 5.92], [6.786, 10.088, 5.16], [8.024, 4.979, 6.31], [4.863, 6.642, 12.505], [10.525, 8.289, 12.953], [10.804, 8.175, 14.553], [7.524, 7.674, 7.175], [7.779, 2.079, 5.719], [0.487, 0.898, 7.546], [6.868, 8.854, 9.517], [9.595, 8.908, 15.355], [7.997, 10.326, 7.427], [5.934, 3.531, 6.701], [3.774, 6.914, 6.13], [8.899, 3.698, 9.346], [3.979, 1.788, 13.256], [2.212, 8.24, 10.872], [7.532, 3.424, 6.643], [9.027, -0.09, 13.109], [3.947, 5.738, 8.882], [5.308, 9.598, 5.77], [4.627, 8.132, 5.419], [0.841, 7.464, 6.522], [4.285, 0.281, 5.353], [7.826, 4.706, 10.119], [6.061, 3.023, 10.768], [1.784, 0.162, 11.62], [1.891, 1.739, 11.322], [4.343, 5.45, 5.666], [0.078, 5.962, 9.072], [9.44, 9.158, 12.13], [0.507, 6.373, 10.615], [8.037, 8.426, 11.795], [3.456, 2.828, 14.329], [2.683, 5.708, 9.812], [10.209, 9.452, 10.721], [1.712, 0.873, 5.288], [5.86, 8.984, 16.015], [1.731, 8.854, 14.963], [4.474, 2.665, 21.613], [7.349, 7.767, 18.29], [3.659, 4.489, 19.913], [9.674, 7.912, 23.567], [2.006, 7.988, 18.305], [10.971, 2.661, 23.196], [3.06, 7.913, 22.095], [5.723, 2.661, 23.197], [7.195, 9.661, 21.805], [4.155, 2.81, 16.158], [5.709, 0.856, 19.474], [9.724, 6.16, 21.61], [9.872, 9.657, 19.45], [9.674, 0.914, 23.567], [10.971, 6.16, 23.195], [10.972, 9.66, 23.196], [8.308, 0.911, 22.092], [1.465, 4.273, 17.412], [3.244, 7.86, 19.981], [4.531, 2.588, 19.567], [6.857, 9.586, 14.888], [9.723, 9.66, 21.61], [4.425, 7.914, 23.571], [4.768, 6.02, 15.999], [11.076, 7.913, 19.753], [4.425, 4.418, 23.571], [3.059, 4.414, 22.096], [4.554, 6.278, 19.481], [0.503, 4.124, 15.731], [1.615, 4.411, 23.618], [4.425, 0.914, 23.57], [9.675, 4.413, 23.568], [1.946, 6.163, 21.806], [8.6, 6.04, 18.019], [9.725, 2.661, 21.609], [6.868, 7.91, 23.615], [11.048, 0.866, 19.742], [7.196, 2.661, 21.807], [0.668, 2.381, 17.778], [5.722, 9.66, 23.196], [1.957, 0.817, 18.233], [8.567, 7.816, 19.963], [6.867, 0.911, 23.618], [5.645, 4.285, 15.805], [1.946, 2.661, 21.808], [1.946, 9.663, 21.807], [8.309, 4.411, 22.092], [8.554, 0.977, 19.835], [3.058, 0.912, 22.096], [10.048, 6.147, 19.472], [1.002, 6.246, 17.854], [8.308, 7.912, 22.092], [4.686, 9.684, 19.451], [3.765, 6.86, 17.698], [8.482, 3.111, 17.767], [4.474, 9.662, 21.612], [5.722, 6.16, 23.196], [7.195, 6.161, 21.805], [4.474, 6.164, 21.611], [8.48, 4.428, 19.996], [8.466, 9.459, 18.012], [1.617, 7.912, 23.619], [0.783, 9.613, 17.892], [3.229, 0.898, 19.954], [9.904, 2.586, 19.395], [6.165, 3.29, 18.771], [11.014, 4.339, 19.403], [1.617, 0.91, 23.62], [3.273, 9.638, 18.074], [6.867, 4.41, 23.618], [5.838, 7.985, 19.612], [4.33, 8.95, 15.522], [8.346, 4.814, 15.07], [3.228, 2.611, 17.989], [8.086, 2.46, 12.837], [9.986, 4.59, 12.913], [6.313, 7.437, 16.356], [7.509, 4.474, 18.472], [3.208, 4.691, 16.432], [4.818, 6.614, 14.108], [3.026, 10.044, 15.099], [2.728, 0.884, 16.162], [5.883, 5.404, 12.052], [9.987, 5.048, 14.676], [6.682, 1.802, 11.875], [6.198, 5.76, 18.391], [5.804, 1.755, 16.327], [8.485, 1.142, 15.705], [6.531, 0.127, 11.377], [9.653, 3.068, 12.142], [7.31, 2.96, 15.096], [10.8, 6.601, 14.847], [8.524, 10.18, 14.815], [5.982, 9.59, 17.528], [7.264, 1.022, 17.909]]}, "run_times": ["melt and quench of 2 cells with the learned potential PET-MAD, 64 runs (167 atoms): 2,322 to 6,673 s each on 4 vCPUs (AMD EPYC, Intel Xeon).", "r²SCAN relaxation, 127 runs (167 atoms): 107 to 737 s each on 16 vCPUs (AMD EPYC, Intel Xeon).", "HSE06 single point, 4 runs (167 atoms): 471 to 529 s each on 16 vCPUs (AMD EPYC)."]}